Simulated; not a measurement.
{"formula": "Co4Ni15Ga", "space_group": "P4/mmm", "property": "relaxed structure and formation energy", "method": {"name": "r²SCAN", "program": "dft", "known_error": "On magnetic metals in our tests, it missed measured formation enthalpies by 0.08 eV per atom and volumes by 2% on average. Its competing phases and elements may have used any of our builds. Put on one zero, their energies agreed within 0.13 meV per atom in nine of ten, but about one magnetic run in fifty ended in another state."}, "notes": ["A learned potential took the relaxation's first steps, and DFT finished it. No distortion of lower symmetry was looked for, except any that an order of spins or orbitals brings, so the crystal may be unstable against one.", "The hull is built from a list of measured and predicted phases of these elements, in the same method. Most of those were relaxed by a learned potential and then loosely by DFT, which in a few left the potential's cell as it was.", "In our tests the cohesive energies of 22 transition metals missed by 0.4 eV per atom on average, and a compound carries its elements' errors in proportion.", "The states at the Fermi level are averaged over about 0.1 eV.", "A label such as Co1 counts that element's sites, in the structure's order.", "The formation energy is relative to ferromagnetic fcc Co (lower in r²SCAN than its usual form), ferromagnetic fcc Ni and α-Ga.", "Our list of phases has no other structure of this formula, so none was compared.", "r²SCAN puts the magnetic metals Cr, Fe and Co too low in energy beside many of their compounds, so one that has been made can seem unstable, most of all where that element is among its competing phases. In our tests, the formation energies of CoSb, Co₂P, Zr₂Co, HfCo₂, FeGe, FeSi and Cr₃Si lay about 0.1 to 0.2 eV per atom above measured ones, but those of Pt's alloys with Cr or Fe (CrPt₃, FePt, FePt₃ and Fe₃Pt) lay about as far below.", "r²SCAN can give a metal moments that are too large, or that the real one lacks, and can choose the wrong order."], "values": {"formation_energy_eV_per_atom": -0.044, "energy_above_hull_meV_per_atom": 22, "cohesive_energy_eV_per_atom": 4.62, "band_gap_eV": 0.0, "states_at_fermi_level_per_eV_per_atom": 0.93, "unenhanced_sommerfeld_coefficient_mJ_per_K2_per_mol_of_atoms": 2.19, "density_g_per_cm3": 9.18, "volume_Å3_per_atom": 10.73, "magnetic_order": "ferromagnetic", "kind_of_order_is_decided_in_this_method": true, "net_moment_μB_per_formula_unit": 18.03, "dimensions_of_bonding": 3, "is_polar": false, "nearest_neighbours_Å": {"Co–Ni": 2.46, "Ni–Ga": 2.47}, "neighbours": {"Co1 and Co2": "12 Ni at 2.46 to 2.48 Å [cuboctahedron]", "Ni1": "4 Ga at 2.47 Å and 8 Ni at 2.51 Å [cuboctahedron]", "Ni2, Ni3, Ni4 and Ni6": "4 Co at 2.46 to 2.48 Å and 8 Ni at 2.46 to 2.48 Å [cuboctahedron]", "Ni5": "2 Co at 2.46 Å, 8 Ni (2 at 2.46, 4 at 2.47 and 2 at 2.51 Å) and 2 Ga at 2.51 Å [cuboctahedron]", "Ga": "12 Ni (4 at 2.47 and 8 at 2.51 Å) [cuboctahedron]"}, "shortest_distances_of_other_pairs_Å": {"Co–Co": 3.48, "Ga–Ga": 3.49, "Co–Ga": 3.54}, "lowest_mixture_of_other_formulas": [{"formula": "CoNi8", "space_group": "I4/mmm", "share_of_atoms": 0.514, "formation_energy_eV_per_atom": -0.007, "structure_is_from": "Alexandria"}, {"formula": "CoNi", "space_group": "Pmma", "share_of_atoms": 0.286, "formation_energy_eV_per_atom": -0.024, "structure_is_from": "our own calculations"}, {"formula": "Ni3Ga", "space_group": "Pm-3m", "share_of_atoms": 0.2, "formation_energy_eV_per_atom": -0.278, "structure_is_from": "the Materials Project"}], "energy_above_that_mixture_meV_per_atom": 22}, "structure": {"cell": {"a": 3.492, "c": 17.6}, "sites": [["Co", "2g", 0, 0, 0.2014], ["Co", "2g", 0, 0, 0.4013], ["Ni", "1c", 0.5, 0.5, 0], ["Ni", "2e", 0, 0.5, 0.5], ["Ni", "2h", 0.5, 0.5, 0.2016], ["Ni", "2h", 0.5, 0.5, 0.4002], ["Ni", "4i", 0, 0.5, 0.1028], ["Ni", "4i", 0, 0.5, 0.3015], ["Ga", "1a", 0, 0, 0]], "relaxed_in": "r²SCAN", "before_relaxation": {"source": "a calculated one from the Alexandria database", "space_group": "P4/mmm", "cell": {"a": 3.533, "c": 17.657}, "sites": [["Co", "2g", 0, 0, 0.2018], ["Co", "2g", 0, 0, 0.4009], ["Ni", "1c", 0.5, 0.5, 0], ["Ni", "2e", 0, 0.5, 0.5], ["Ni", "2h", 0.5, 0.5, 0.2026], ["Ni", "2h", 0.5, 0.5, 0.4006], ["Ni", "4i", 0, 0.5, 0.104], ["Ni", "4i", 0, 0.5, 0.3015], ["Ga", "1a", 0, 0, 0]]}}, "notes_on_the_results": {"notes": ["The relaxed crystal is itself among the listed phases, one from Alexandria."]}, "run_times": {"relaxation_and_ground_state": ["The learned potential PET-OMat, first guess at the structure, which DFT may not use (20 atoms): 8 s on 4 vCPUs (AMD EPYC).", "r²SCAN single point, 26 runs (20 atoms): from 32 s (144 k-points, light settings) to 2.0 min (144 k-points, spin-polarised, light settings) on 4 vCPUs (Intel Xeon), summing to 32 min.", "r²SCAN single point, 31 runs (spin-polarised): from 11 s (20 atoms, 196 k-points, light settings) to 2.2 min (40 atoms, 512 k-points) on 16 vCPUs, summing to 30 min.", "r²SCAN relaxation, 7 runs (spin-polarised): from 26 s (20 atoms, 256 k-points, 2 steps) to 4.0 min (40 atoms, 128 k-points, 4 steps) on 16 vCPUs, summing to 13 min.", "r²SCAN single point, 3 runs (spin-polarised, light settings): from 5.3 min (20 atoms, 144 k-points) to 14 min (40 atoms, 81 k-points) on 16 vCPUs (Intel Xeon), summing to 26 min.", "r²SCAN single point with band energies (20 atoms, 1,024 k-points, bands at 130 k-points, spin-polarised): 71 s on 16 vCPUs (AMD EPYC).", "Together these used 21 vCPU-hours."]}}